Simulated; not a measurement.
{"formula": "Tl3Mg2PaS6", "space_group": "C2/m", "property": "spin–orbit splittings at the band edges", "method": {"name": "r²SCAN with spin–orbit coupling", "program": "dft", "known_error": "In our tests on 11 semiconductors with no atom heavier than tellurium, r²SCAN's split-off energies were typically 5% under the measured ones (in Carrier and Wei, arXiv:cond-mat/0403409), while its gaps are usually too narrow, and its spin splittings have had only one test against measurement (Sakano et al., arXiv:1205.3005)."}, "notes": ["The bands, and so the gap, were made self-consistent with spin–orbit coupling, with no atom moved.", "The crystal has an inversion, which with time reversal keeps every level twofold, so no band's spins are split.", "Coordinates of k are in the reciprocal axes of the conventional cell.", "The remaining notes are on the crystal's structure and ground state.", "Few compounds of Pa have been made, so a missing competing phase is likelier than usual.", "The gap in r²SCAN is typically 20 to 30% too narrow, by our tests.", "With spin–orbit coupling a gap in r²SCAN is usually too narrow, so it needn't be nearer the real one than the gap without."], "structure": {"cell": {"a": 6.679, "b": 11.573, "c": 7.853, "beta": 106.41}, "sites": [["Tl", "2a", 0, 0, 0], ["Tl", "4g", 0, 0.332, 0], ["Mg", "4h", 0, 0.1666, 0.5], ["Pa", "2d", 0, 0.5, 0.5], ["S", "4i", 0.2317, 0, 0.6931], ["S", "8j", 0.2304, 0.3337, 0.6917]], "relaxed_in": "r²SCAN", "starting_structure": "a calculated one from the Alexandria database"}, "values": {"r²SCAN_gap_without_the_coupling_eV": 1.68, "r²SCAN_gap_with_the_coupling_eV": 1.54, "valence_top_at": "zone-boundary point k = (0, 0, 0.5)", "conduction_bottom_at": "zone-boundary point k = (0.5, 0.5, −0.5)", "valence_spin_splitting_meV": 0, "valence_spin_splitting_coefficient_α_eV_Å": 0, "conduction_spin_splitting_meV": 0, "conduction_spin_splitting_coefficient_α_eV_Å": 0}, "ground_state": {"method": "r²SCAN", "program": "dft", "energy_above_hull_meV_per_atom": 0, "magnetic_order": "none"}, "notes_on_the_results": {"notes": ["Without the coupling, neither edge is a threefold level that lies clear of the other bands, so no split-off energy is given."]}, "run_times": {"this_property": ["r²SCAN+SOC single point with band energies (12 atoms, 40 k-points, with a search for the band edges over many further k-points): 13 s on 16 vCPUs (AMD EPYC)."]}}